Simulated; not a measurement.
{"formula": "C18H32CuN2O8P2", "space_group": "P-1", "property": "effective masses", "method": {"name": "r²SCAN+rVV10 without spin–orbit coupling or phonons, as the bare bands' conductivity masses, averaged over each edge's carriers at 300 K", "program": "The DFT code and BoltzTraP2 26.3.1", "known_error": "We have no test on magnets or on bands as narrow as its electrons' and holes', whose masses depend strongly on the functional, and whose real carriers often hop as small polarons."}, "notes": ["A carrier's mass is the harmonic mean over directions.", "The distance to the next band is the least at one k-point, among the states within 0.1 eV of the edge.", "A density-of-states mass is that of one band with both spins which would hold as many carriers.", "The moments are held in their order, which a real crystal may have lost at 300 K. Another order, even of nearly the same energy, can halve or double a heavy mass.", "Values are capped at 50 mₑ. A heavier mass is only rough, and the interpolation's noise can make it far too light.", "Coordinates of k are in the reciprocal axes of the conventional cell.", "The remaining notes are on the crystal's structure and ground state.", "r²SCAN binds monovalent Cu in oxides too weakly against divalent Cu and the metal, by about 0.1 eV for each Cu atom in our test against measurement. So it makes Cu₂O unstable against CuO and Cu, though the real one is stable.", "Without a U, the gap in r²SCAN+rVV10 of a compound with moments on an open d shell can be several times too narrow.", "r²SCAN+rVV10 can choose the wrong magnetic order, or give one to a crystal that really has none."], "caution": "Some of these results are doubtful; see the notes after them.", "structure": {"cell": {"a": 6.625, "b": 9.015, "c": 9.696, "alpha": 79.07, "beta": 83.19, "gamma": 74.16}, "sites": [["N", "2i", 0.1881, 0.9877, 0.8234], ["H", "2i", 0.0251, 0.0739, 0.2769], ["H", "2i", 0.017, 0.493, 0.8003], ["H", "2i", 0.0305, 0.4927, 0.6172], ["H", "2i", 0.0076, 0.2834, 0.0528], ["H", "2i", 0.0858, 0.3136, 0.7353], ["H", "2i", 0.1809, 0.9335, 0.4931], ["H", "2i", 0.1759, 0.7538, 0.3913], ["H", "2i", 0.2472, 0.2473, 0.0105], ["H", "2i", 0.2713, 0.5676, 0.493], ["H", "2i", 0.3324, 0.3303, 0.3896], ["H", "2i", 0.3559, 0.3347, 0.2056], ["H", "2i", 0.3506, 0.9465, 0.3065], ["H", "2i", 0.3597, 0.4612, 0.9375], ["H", "2i", 0.4247, 0.0429, 0.9078], ["H", "2i", 0.448, 0.6568, 0.3787], ["H", "2i", 0.452, 0.6148, 0.7128], ["Cu", "1a", 0, 0, 0], ["C", "2i", 0.0144, 0.5669, 0.2795], ["C", "2i", 0.1237, 0.9571, 0.7086], ["C", "2i", 0.248, 0.5632, 0.273], ["C", "2i", 0.2414, 0.9611, 0.581], ["C", "2i", 0.2889, 0.6404, 0.3908], ["C", "2i", 0.3803, 0.3935, 0.2885], ["C", "2i", 0.3753, 0.0196, 0.8137], ["C", "2i", 0.4358, 0.9973, 0.5678], ["C", "2i", 0.4981, 0.9744, 0.3103], ["P", "2i", 0.315, 0.6735, 0.1038], ["O", "2i", 0.1403, 0.2024, 0.0669], ["O", "2i", 0.2231, 0.8466, 0.1079], ["O", "2i", 0.2473, 0.6123, 0.9861], ["O", "2i", 0.4367, 0.3554, 0.9074]], "relaxed_in": "r²SCAN+rVV10", "starting_structure": "a measured one from the Crystallography Open Database"}, "values": {"electron_mass_mₑ": 28, "electron_masses_by_direction_mₑ": {"at 31° from the normal to the bc plane": 17, "at 14° from [1−11]": 33, "at 10° from [110]": "over 50"}, "electron_density_of_states_mass_mₑ": 7.7, "effective_density_of_conduction_states_at_300_K_per_cm3": 5.3e+20, "conduction_bottom_at": "near k = (0.16, −0.37, 0.28)", "distance_to_the_next_conduction_band_of_its_spin_eV": 0.18, "distance_to_the_conduction_bottom_of_the_other_spin_eV": 0.2, "hole_mass_mₑ": "over 50", "hole_masses_by_direction_mₑ": {"at 2° from [1−10]": "over 50", "at 20° from [110]": "over 50", "normal to the ab plane": "over 50"}, "hole_density_of_states_mass_mₑ": 12, "effective_density_of_valence_states_at_300_K_per_cm3": 1e+21, "valence_top_at": "zone-boundary point k = (0.5, 0.5, 0.5)", "distance_to_the_next_valence_band_of_its_spin_eV": 0.72, "distance_to_the_valence_top_of_the_other_spin_eV": 0.16}, "ground_state": {"method": "r²SCAN+rVV10", "program": "dft", "energy_above_hull_meV_per_atom": 127, "magnetic_order": "ferromagnetic", "kind_of_order_is_decided_in_this_method": false}, "notes_on_the_results": {"notes": ["Electrons, whose edge lies at a point near k = (0.16, −0.37, 0.28): 17.3 mₑ at 31° from the normal to the bc plane, 32.8 at 14° from [1−11] and 52 at 10° from [110], with a harmonic mean of 27.8. Their density-of-states mass, that of one band with both spins which would hold as many carriers as all their valleys do, is 7.68 mₑ. At the edge's own wavevector, the next band of its spin lies 0.29 eV higher. Among the states within 0.1 eV of the edge, that vertical distance falls to about 0.18 eV. The other spin's edge lies about 0.20 eV higher.", "Holes, whose edge lies at the zone-boundary point k = (0.5, 0.5, 0.5): 68 mₑ at 2° from [1−10], 220 at 20° from [110] and 2500 normal to the ab plane, with a harmonic mean of 150. Their density-of-states mass, that of one band with both spins which would hold as many carriers as all their valleys do, is 11.9 mₑ. At the edge's own wavevector, the next band of its spin lies 0.77 eV lower. Among the states within 0.1 eV of the edge, that vertical distance falls to about 0.72 eV. The other spin's edge lies about 0.16 eV lower.", "HSE06 puts the conduction bottom at zone-boundary point k = (0.5, 0, 0.5), so the electrons' masses may differ from these.", "HSE06 puts the valence top at zone-boundary point k = (0, 0, 0.5), so the holes' masses may differ from these.", "The gap of these bands, 1.84 eV, is well under HSE06's, 3.70, but HSE06 can overstate the gaps of such compounds, so either may be the nearer.", "The remaining notes are on the crystal's structure and ground state.", "Its volume ends 5% smaller than in the measured structure from which it began. The calculation leaves out thermal and zero-point expansion.", "The magnetic order is undecided, since the lowest states are too close to rank with confidence."]}, "run_times": {"this_property": ["r²SCAN+rVV10 single point with band energies, 5 runs (63 atoms, 80 k-points, spin-polarised): from 48 s (bands at 2 k-points) to 8.7 min (bands at 129 k-points) on 16 vCPUs (AMD EPYC), summing to 15 min.", "BoltzTraP2, band interpolation and Boltzmann transport (63 atoms, 5 bands, 147 irreducible k-points): 4 s on 4 vCPUs (AMD EPYC).", "Together these used 4.1 vCPU-hours."]}}